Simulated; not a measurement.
{"formula": "La2Pd5Ga4", "space_group": "Fmmm", "property": "electric field gradients and quadrupole couplings", "method": {"name": "r²SCAN", "program": "our DFT code", "known_error": "In our tests on 74 crystals, 83 quadrupole couplings of various elements lay typically 10% from the measured ones, and within 25% four times in five, though small ones can be far off."}, "notes": ["The gradients are for atoms at rest. Vzz is the tensor's principal value of largest size. A coupling is the size of eQVzz/h, for the isotope's tabulated quadrupole moment Q (Stone, IAEA, INDC(NDS)-0833, 2021). A site's number counts its element's sites in the structure's order."], "caution": "Some of these results are doubtful; see the notes after them.", "values": {"sites": {"La": {"Vzz_1e21_V_per_m2": -6.12, "asymmetry": 0.75, "isotope": "139La", "quadrupole_coupling_size_MHz": 30.5, "highest_NQR_line_MHz": 6.13}, "Pd1": {"Vzz_1e21_V_per_m2": 2.8, "asymmetry": 0.89, "isotope": "105Pd", "quadrupole_coupling_size_MHz": 44.8, "highest_NQR_line_MHz": 12.1}, "Pd2": {"Vzz_1e21_V_per_m2": -5.98, "asymmetry": 0.13, "isotope": "105Pd", "quadrupole_coupling_size_MHz": 95.5, "highest_NQR_line_MHz": 28.6}, "Pd3": {"Vzz_1e21_V_per_m2": 6.35, "asymmetry": 0.54, "isotope": "105Pd", "quadrupole_coupling_size_MHz": 101, "highest_NQR_line_MHz": 28.9}, "Ga": {"Vzz_1e21_V_per_m2": -8.58, "asymmetry": 0.3, "Vzz_axis": "at 19° to its shortest bond (to Pd)", "isotope": "69Ga", "quadrupole_coupling_size_MHz": 35.5, "highest_NQR_line_MHz": 18.0}}}, "structure": {"cell": {"a": 5.704, "b": 9.757, "c": 15.333}, "sites": [["La", "8i", 0, 0, 0.3644], ["Pd", "4a", 0, 0, 0], ["Pd", "8e", 0.25, 0.25, 0], ["Pd", "8f", 0.25, 0.25, 0.25], ["Ga", "16m", 0, 0.1572, 0.1283]], "relaxed_in": "r²SCAN", "starting_structure": "a calculated one from the Alexandria database"}, "ground_state": {"method": "r²SCAN", "program": "our DFT code", "energy_above_hull_meV_per_atom": 51, "magnetic_order": "none"}, "notes_on_the_results": {"notes": ["By Löwdin's projections, Ga's p orbital along the axis of Vzz holds 0.87 electrons, and the two across it 0.71 each on average. These counts move charge from anions to cations, so they compare only between sites with like neighbours, and to about 0.03 electron. In our tests an imbalance of under 0.2 electron followed the gradient poorly.", "The gradient at Pd1, Pd2 and Pd3 is what is left of large parts that cancel. In our repeats of gradients over 0.3 × 10²¹ V/m² that passed our other checks, our DFT code's and VASP's sizes differed by over a quarter at 3 of 36 sites of Pd and 12 of 55 of Pt.", "At La, Pd1, Pd2 and Pd3, a coarser mesh of k-points may change the gradient by up to a quarter, or by 0.04 × 10²¹ V/m² where it is small.", "Where the asymmetry is near 1, Vzz's sign and axis say little."]}, "run_times": {"this_property": ["Our DFT code, r²SCAN single point with electric field gradients (11 atoms, 980 k-points): 26 s on 16 vCPUs (AMD EPYC).", "Our DFT code, r²SCAN single point with electric field gradients (11 atoms, 448 k-points): 42 s on 4 vCPUs (AMD EPYC).", "Our DFT code, r²SCAN single point (11 atoms, 448 k-points): 32 s on 4 vCPUs (AMD EPYC).", "Together these used 12 vCPU-minutes."]}}